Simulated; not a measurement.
{"formula": "Ta3B4", "space_group": "Immm", "property": "surface energy and work function", "of": {"face": "(0 0 1)", "termination": "Ta, with B at 0.72 Å beneath it as cut"}, "method": {"name": "r²SCAN on a slab", "program": "dft", "known_error": "In our r²SCAN tests, work functions were 0.2 eV too low on average and up to 0.7 (37 faces of 16 crystals), and five elements' mean surface energies within 21% of measurement; compounds' are untested."}, "notes": ["The surface stress is rough: in our test on one face of a metal, it went from 0.8 to 1.9 N/m with the mesh and the thickness.", "The cut breaks 38.8 Ta–Ta (2.91 Å) and 19.4 Ta–B (2.54 Å) bonds per nm², for the two new faces together.", "The slab is bare and stoichiometric. A learned potential (PET-OMat) chose its cut and starting positions, from which r²SCAN relaxed it. A reconstruction may have been missed, and no other thickness was tried.", "The values leave out spin–orbit coupling."], "values": {"surface_energy_J_per_m2": 3.74, "work_function_eV": 4.13, "tensile_surface_stress_averaged_over_directions_N_per_m": 5.5, "outer_atoms_move_out_from_slab_middle_A": {"Ta": -0.05}}, "structure": {"cell": {"a": 3.134, "b": 3.288, "c": 13.997}, "sites": [["Ta", "2a", 0, 0, 0], ["Ta", "4j", 0.5, 0, 0.1851], ["B", "4i", 0, 0, 0.4359], ["B", "4j", 0.5, 0, 0.3663]], "relaxed_in": "r²SCAN", "starting_structure": "a measured one from the Crystallography Open Database", "slab": {"atoms": 14, "thickness_A": 14.0, "surface_cell": {"a": 3.13, "b": 3.29, "gamma": 90.0}}}, "ground_state": {"method": "r²SCAN", "program": "dft", "energy_above_hull_meV_per_atom": 0, "magnetic_order": "none"}, "run_times": {"this_property": ["The learned potential PET-OMat, first guess at the structure, which DFT may not use (7 atoms): 16 s on 4 vCPUs (Intel Xeon).", "The learned potential PET-OMat, screening and relaxations of candidate slabs, 3 runs (at most 112 atoms): from 20 s (1 face) to 2.7 min (14 faces) on 16 vCPUs (AMD EPYC), summing to 3.5 min.", "r²SCAN relaxation in a fixed cell, 4 runs (cell with vacuum): from 25 s (14 atoms, 132 k-points, 4 steps) to 13 min (56 atoms, 36 k-points, 7 steps) on 16 vCPUs, summing to 19 min.", "r²SCAN single point, 8 runs: from 10 s (14 atoms, 306 k-points, cell with vacuum) to 2.6 min (56 atoms, 72 k-points, cell with vacuum) on 16 vCPUs, summing to 6.1 min.", "Together these used 7.7 vCPU-hours.", "These runs were for 4 cuts of its faces together."]}}